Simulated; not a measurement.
{"formula": "Li2In2SiS6", "space_group": "Cc", "property": "Seebeck coefficient against doping and temperature", "of": {"carriers": "electrons"}, "method": {"name": "Boltzmann equation at a constant relaxation time, on r²SCAN's bands with spin–orbit coupling", "program": "The DFT code and BoltzTraP2 26.3.1", "known_error": "In our only tests with gaps over 1 eV in r²SCAN, on three oxides and TiCoSb, whose gaps reach 2.2 eV, it fell short of all 14 measured coefficients, typically by a third. Our checks add no k-points between the lines that a note describes, so a value can occasionally be off by several times what they show, above all where many bands cross near an edge, as in a supercell."}, "notes": ["Each mass is that of one parabolic band with as many electrons and the same conductivity or Seebeck coefficient.", "The values without an axis are for grains of all orientations side by side. In so low a symmetry the axes are the conductivity's principal ones, which are found anew at each doping and temperature.", "While one sign of carrier conducts, the coefficient depends on how the relaxation time changes with energy, and not on its length. The second set of values has scattering in proportion to the density of states, which in doped crystals missed measurements by more, nearly always falling short, and sometimes had the wrong sign.", "The highest power factor is sought among the dopings of 10¹⁷ to 10²¹ per cm³ that give the coefficient the carriers' own sign, and leave the Fermi level within 0.5 eV of the gap.", "Doping only moves the Fermi level in the static crystal's bands, which is crude at 10²¹ per cm³. Phonon drag and polarons are left out, and whether the crystal can be so doped or so heated isn't calculated.", "The remaining notes are on the crystal's structure and ground state.", "The gap in r²SCAN is typically 20 to 30% too narrow, by our tests."], "caution": "Some of these results are doubtful; see the notes after them.", "structure": {"cell": {"a": 12.17, "b": 7.077, "c": 12.15, "beta": 110.04}, "sites": [["Li", "4a", 0, 0.101, 0], ["Li", "4a", 0.2082, 0.2937, 0.6599], ["In", "4a", 0.0218, 0.4022, 0.3093], ["In", "4a", 0.344, 0.0694, 0.0046], ["Si", "4a", 0.2741, 0.2322, 0.2483], ["S", "4a", 0.0159, 0.2545, 0.4916], ["S", "4a", 0.2007, 0.2563, 0.0638], ["S", "4a", 0.2065, 0.0142, 0.7998], ["S", "4a", 0.2259, 0.4768, 0.3226], ["S", "4a", 0.3953, 0.2293, 0.6189], ["S", "4a", 0.4587, 0.2428, 0.3046]], "relaxed_in": "r²SCAN", "starting_structure": "a measured one from the Crystallography Open Database"}, "values": {"net_doping_per_cm3": [1e+18, 1e+19, 1e+20, 1e+21], "seebeck_coefficient_microvolt_per_K": {"300 K": [-384, -195, -61, null], "600 K": [-476, -282, -114, null], "900 K": [-533, -337, -157, -44]}, "seebeck_coefficient_with_scattering_by_density_of_states_microvolt_per_K": {"300 K": [-335, -150, -31, null], "600 K": [-421, -228, -65, null], "900 K": [-472, -276, -97, 43]}, "seebeck_coefficient_by_axis_microvolt_per_K": {"best conducting": {"300 K": [-384, -196, -62, null], "600 K": [-477, -282, -114, null], "900 K": [-532, -335, -154, -72]}, "second": {"300 K": [-384, -196, -62, null], "600 K": [-477, -283, -116, null], "900 K": [-537, -341, -163, -18]}, "third": {"300 K": [-383, -195, -60, null], "600 K": [-475, -281, -112, null], "900 K": [-531, -334, -154, -35]}}, "conductivity_over_relaxation_time_1e18_per_ohm_m_s": {"300 K": [0.063, 0.62, 5.4, null], "600 K": [0.058, 0.57, 5.1, null], "900 K": [0.052, 0.51, 4.6, 22]}, "conductivity_over_relaxation_time_by_axis_1e18_per_ohm_m_s": {"best conducting": {"300 K": [0.072, 0.7, 6.2, null], "600 K": [0.066, 0.65, 5.8, null], "900 K": [0.059, 0.58, 5.2, 26]}, "second": {"300 K": [0.061, 0.6, 5.2, null], "600 K": [0.056, 0.55, 5.0, null], "900 K": [0.05, 0.5, 4.5, 22]}, "third": {"300 K": [0.057, 0.56, 4.8, null], "600 K": [0.052, 0.51, 4.5, null], "900 K": [0.046, 0.45, 4.1, 18]}}, "fermi_level_above_the_conduction_band_bottom_eV": {"300 K": [-0.05, 0.02, 0.17, null], "600 K": [-0.16, -0.03, 0.15, null], "900 K": [-0.29, -0.11, 0.12, 0.48]}, "conductivity_mass_in_electron_masses": {"300 K": [0.45, 0.46, 0.52, null], "600 K": [0.49, 0.49, 0.55, null], "900 K": [0.55, 0.55, 0.61, 1.3]}, "seebeck_mass_in_electron_masses": {"300 K": [0.43, 0.43, 0.45, null], "600 K": [0.44, 0.44, 0.46, null], "900 K": [0.45, 0.45, 0.47, 0.49]}, "highest_power_factor_over_relaxation_time_1e10_W_per_m_K2_s": {"300 K": 2.6, "600 K": 6.8, "900 K": 11}, "doping_at_that_power_factor_per_cm3": {"300 K": 2e+19, "600 K": 7e+19, "900 K": 1e+20}, "seebeck_coefficient_at_that_power_factor_microvolt_per_K": {"300 K": -136, "600 K": -140, "900 K": -152}, "gap_of_these_bands_eV": 2.65}, "ground_state": {"method": "r²SCAN", "program": "dft", "energy_above_hull_meV_per_atom": 0, "magnetic_order": "none"}, "notes_on_the_results": {"notes": ["The bands have a gap of 2.65 eV, against a gap of 2.65 eV without spin–orbit coupling.", "Within 0.3 eV of their bottom, the conduction bands have minima at Γ (one valley).", "The sums count the calculated bands' states within 1.2 eV of the band edges, with BoltzTraP2's limit on the Fermi function's argument (fd._FD_XMAX) set to 60. For the second set, our script finds the mean squared velocity at each energy in bins of 0.005 meV, on up to eight randomly shifted k-meshes.", "BoltzTraP2 interpolated the bands from 389 k-points that symmetry leaves distinct, and misses further points near the edges by about 1 meV. The crystal's lattice planes lie up to 11.4 Å apart, so each k-point near a band edge was put on a line of 12 across the zone, at right angles to those planes. As a check, the sums were repeated with lines of half as many, and with a Fourier series that is smoother from one line to the next, each time with other random shifts. That changes the given tables of Seebeck coefficients and conductivities by 2% or less, with a coefficient's size taken as at least 86 μV/K and at most 500.", "A null Seebeck coefficient at one doping is where the Fermi level would lie over 0.5 eV beyond the gap, which wasn't calculated."]}, "run_times": {"this_property": ["r²SCAN+SOC single point with band energies, 3 runs (22 atoms, 24 k-points): from 21 s (bands at 25 k-points) to 2.7 min (bands at 86 k-points) on 16 vCPUs, summing to 4.2 min.", "r²SCAN+SOC single point with band energies, 2 runs (22 atoms, 24 k-points, bands at 141 k-points): 2.7 to 3.4 min each on 16 vCPUs (Intel Xeon).", "BoltzTraP2, band interpolation and Boltzmann transport, 3 runs (22 atoms, 32 bands): from 23 s (389 irreducible k-points) to 52 s (260 irreducible k-points) on 4 vCPUs (AMD EPYC), summing to 2.1 min.", "BoltzTraP2, band interpolation and search for valleys (22 atoms, 32 bands, 113 irreducible k-points): 2 s on 4 vCPUs (AMD EPYC).", "Together these used 2.9 vCPU-hours."]}}